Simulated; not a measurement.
{"formula": "HoAgTe2", "space_group": "P-42_1m", "property": "Bader charges", "method": {"name": "r²SCAN+rVV10, with Bader's analysis of the density", "program": "our DFT code", "known_error": "In our tests on ten compounds of lanthanides with 4f in the core, our DFT code's charge on the lanthanide was 0.03 to 0.08 e higher than VASP's, and no other element's differed by more."}, "notes": ["A Bader charge is not an oxidation state: in a salt it's usually smaller, and in an alloy it also counts how the atoms share the space.", "Our own script averages the atoms' charges, and gives any maximum of the density on a bond between two like atoms of a non-metal or metalloid to those atoms.", "The values leave out spin–orbit coupling.", "The remaining notes are on the crystal's structure and ground state.", "Ho is calculated as trivalent, with its 4f electrons held in the core, so their moment and levels are left out. Its PAW file is pslibrary's, regenerated with an added f projector that was set by agreement with VASP.", "r²SCAN+rVV10 puts Cu's and Ag's filled d levels too high, so such a compound's gap is typically 0.6 to 1.1 eV too narrow, and can close.", "The ground state's values with spin–orbit coupling are our DFT code's without it, plus the changes that VASP finds in r²SCAN, since our DFT code can't add it with our PAW files that hold 4f electrons in the core."], "caution": "The crystal's structure or ground state is in some doubt; see the notes after the results.", "structure": {"cell": {"a": 7.072, "c": 4.604}, "sites": [["Ag", "2a", 0, 0, 0], ["Ho", "2c", 0, 0.5, 0.1961], ["Te", "4e", 0.2028, 0.7028, 0.7096]], "relaxed_in": "r²SCAN+rVV10", "starting_structure": "a calculated one from the Materials Project"}, "values": {"mean_charges_e": {"Ag": 0.12, "Ho": 1.78, "Te": -0.95}, "mean_basin_volumes_Å3": {"Ag": 22.9, "Ho": 17.0, "Te": 37.6}}, "ground_state": {"method": "r²SCAN+rVV10", "program": "our DFT code", "energy_above_hull_meV_per_atom": 0, "magnetic_order_without_4f_moments": "none"}, "notes_on_the_results": {"notes": ["The remaining notes are on the crystal's structure and ground state.", "Learned potentials relaxed some other structures of this formula and put them higher, and DFT didn't calculate them, so one may still be lower."]}, "run_times": {"this_property": ["Our DFT code, r²SCAN+rVV10 single point with Bader charges (8 atoms, 160 k-points): 24 s on 4 vCPUs (AMD EPYC)."]}}